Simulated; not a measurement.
{"formula": "Zn3P2S8", "space_group": "P-4n2", "property": "an insulator's gap by GW with its levels iterated, and r²SCAN's screening held", "method": {"name": "evGW₀, starting from the crystal as relaxed in r²SCAN", "program": "VASP 6.6.1; our DFT code", "as_run": ["evGW₀, by VASP on top of our DFT code's G₀W₀, on the structure that r²SCAN relaxed in our DFT code, without spin–orbit coupling or phonons. The levels in G are iterated, while the orbitals and the screening stay r²SCAN's."], "by_quantity": ["band gap, least direct gap: evGW₀"], "in_general": "The quasiparticle levels are put back into the Green's function until they reproduce themselves, while the orbitals and the screening stay r²SCAN's. That suits s and p semiconductors, and fails where r²SCAN's bands are poor. Spin–orbit coupling and phonons are left out. On nine simple solids it missed measured gaps, with phonons' effect removed, by 0.1 eV on average and 0.4 at worst. Our DFT code calculates the first step and VASP the further cycles. Our own scripts extrapolate the first step in plane waves and k-points, add the cycles' change, and interpolate onto denser bands."}, "notes": ["evGW₀, by VASP on top of our DFT code's G₀W₀, on the structure that r²SCAN relaxed in our DFT code, without spin–orbit coupling or phonons. The levels in G are iterated, while the orbitals and the screening stay r²SCAN's."], "structure": {"cell": {"a": 7.833, "c": 9.096}, "sites": [["Zn", "2a", 0, 0, 0], ["Zn", "4h", 0, 0.5, 0.0154], ["P", "4f", 0.2423, 0.2577, 0.25], ["S", "8i", 0.0235, 0.7485, 0.8622], ["S", "8i", 0.0312, 0.237, 0.3749]], "relaxed_in": "r²SCAN", "starting_structure": "a measured one from the Crystallography Open Database"}, "values": {"band_gap_by_evGW₀_in_eV": 4.33, "least_direct_gap_by_evGW₀_in_eV": 4.33}, "notes_on_the_results": {"notes": ["Band gap by evGW₀: 4.33 eV, direct, at Γ.", "Between the two edge states r²SCAN gives a gap of 2.72 eV, one step of GW from it gives 4.12 and evGW₀ gives 4.33.", "One step keeps only the share Z of the correction, 0.77 at the top and 0.80 at the bottom, and iterating the levels restores part of the rest.", "Convergence: the first step is our DFT code's, extrapolated in its k-mesh and basis, with a remainder that is fitted to higher cutoffs in small cells. What the cycles add to it is VASP's, on 4 k-points with the screening cut off at 100 eV. The numerical error is about ±0.09 eV, its largest part from the first step's extrapolations."], "on_the_method": {"caveats": ["The numerical error is about ±0.09 eV, its largest part from the first step's extrapolations."], "uncertainty_of_the_calculation": {"band gap": "0.09 eV"}}}, "run_times": {"this_calculation": ["Our DFT code, G₀W₀@r²SCAN quasiparticle energies with their ground state, 3 runs (26 atoms): from 18 s (1 k-point, 1,361 bands, 100 eV screening cutoff) to 50 s (4 k-points, 1,361 bands, 100 eV screening cutoff) on 4 vCPUs (AMD EPYC), summing to 97 s.", "Our DFT code, G₀W₀@r²SCAN quasiparticle energies with their ground state, 2 runs (26 atoms): 25 s (1 k-point, 2,804 bands, 165 eV screening cutoff) and 41 s (8 k-points, 1,361 bands, 100 eV screening cutoff) on 16 vCPUs (AMD EPYC).", "Our DFT code, G₀W₀@r²SCAN quasiparticle energies with their ground state (26 atoms, 1 k-point, 5,431 bands, 260 eV screening cutoff): 1.7 min on 60 vCPUs (AMD EPYC).", "Our DFT code, r²SCAN single point with band energies (26 atoms, 3×3×3 k-mesh, bands at 1 k-point): 12 s on 4 vCPUs (AMD EPYC)."]}}